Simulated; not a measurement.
{"formula": "In3AsSe3", "space_group": "Cm", "property": "self-trapping of a carrier as a small polaron", "of": {"carrier": "electron"}, "method": {"name": "r²SCAN+rVV10 supercell at one k-point, searched from several distortions in PBEsol, with the carrier's self-interaction avoided by taking its energy from an orbital of the distorted, neutral cell and its forces from a run with a twentieth of it, and corrected for the cell's size", "program": "VASP 6.6.1, with our DFT code for the permittivities, and pydefect 0.10.1 for the correction", "known_error": "In 34 cases in oxides and halides, of which only three were free holes, it agreed with measurement on whether a carrier traps itself."}, "notes": ["A starting distortion around a single atom was calculated for In, and for no other element.", "Only a few of the crystal's bonds and sites were distorted, so a trap elsewhere isn't ruled out."], "caution": "The crystal's structure or ground state is in some doubt; see the notes after the results.", "values": {"trapping_energy_eV": 0.0}, "structure": {"cell": {"a": 13.842, "b": 4.151, "c": 7.222, "beta": 100.05}, "sites": [["In", "2a", 0, 0, 0], ["In", "2a", 0.2285, 0, 0.7639], ["In", "2a", 0.488, 0, 0.4961], ["As", "2a", 0.4215, 0, 0.8107], ["Se", "2a", 0.1847, 0, 0.0887], ["Se", "2a", 0.6791, 0, 0.5337], ["Se", "2a", 0.9121, 0, 0.2988]], "relaxed_in": "r²SCAN+rVV10", "starting_structure": "a calculated one from the Materials Project"}, "ground_state": {"method": "r²SCAN+rVV10", "program": "our DFT code", "energy_above_hull_meV_per_atom": 18, "magnetic_order": "none"}, "notes_on_the_results": {"notes": ["The supercell has 56 atoms, and its images lie 11.0 Å apart. In that cell, at one mean-value k-point, away from Γ, VASP relaxed five starting distortions with PBEsol, in which none bound the electron, and then the likeliest that hadn't stayed localised with r²SCAN+rVV10. In r²SCAN+rVV10, at that k-point, the undistorted cell's lowest empty orbital is 46% on Se, 39% on In and 14% on As, counting only what lies within spheres about the atoms, which would miss much of it if it is s-like.", "No self-trapped electron was found. Held on and around one In (one with 1 As and 3 Se neighbours), it costs 0.93 eV more than a free electron at the conduction-band bottom, and is on the verge of spreading out. So the trapping energy is given as 0. A large polaron, wider than the cell, isn't ruled out.", "The remaining notes are on the crystal's structure and ground state.", "In r²SCAN+rVV10, a gap as narrow as this crystal's is often half the real one, or less."]}, "run_times": {"this_property": ["Our DFT code, r²SCAN single point, 2 runs (7 atoms): 6 s (48 k-points) and 22 s (200 k-points) on 4 vCPUs (Intel Xeon).", "Our DFT code, r²SCAN single point with band energies, 2 runs (7 atoms, 120 k-points): 18 s (bands at 16 k-points) and 27 s (bands at 194 k-points) on 4 vCPUs.", "Our DFT code, r²SCAN DFPT permittivity and Born charges with their ground state (7 atoms, 48 k-points): 6.0 min on 4 vCPUs (Intel Xeon Platinum 8488C).", "Our DFT code, r²SCAN DFPT Γ-point phonons with their ground state (7 atoms, 48 k-points): 37 min on 4 vCPUs (Intel Xeon).", "pydefect, finite-size charge corrections, 2 runs: 3 to 4 s each on 4 vCPUs (AMD EPYC)."]}}